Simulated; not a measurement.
{"formula": "Mg4In", "space_group": "Imma", "property": "relaxed structure and formation energy", "method": {"name": "r²SCAN", "program": "dft", "known_error": "On alloys and other crystals with few anions or none in our tests, it missed measured formation enthalpies by 0.05 eV per atom and volumes by 1.5% on average. Its competing phases and elements may have used any of our builds. Put on one zero, their energies agreed within 0.13 meV per atom in nine of ten, but about one magnetic run in fifty ended in another state."}, "notes": ["A learned potential took the relaxation's first steps, and DFT finished it. No distortion of lower symmetry was looked for, except any that an order of spins or orbitals brings, so the crystal may be unstable against one.", "The hull is built from a list of measured and predicted phases of these elements, in the same method. Most of those were relaxed by a learned potential and then loosely by DFT, which in a few left the potential's cell as it was.", "The states at the Fermi level are averaged over about 0.1 eV.", "A label such as Mg1 counts that element's sites, in the structure's order.", "The formation energy is relative to hcp Mg and tetragonal In."], "structure": {"cell": {"a": 4.81, "b": 6.133, "c": 15.231}, "sites": [["Mg", "4a", 0, 0, 0], ["Mg", "4e", 0, 0.25, 0.3967], ["Mg", "8h", 0, 0.0027, 0.1958], ["In", "4e", 0, 0.25, 0.6096]], "relaxed_in": "r²SCAN", "before_relaxation": {"source": "a calculated one from the Alexandria database", "space_group": "Imma", "cell": {"a": 4.89, "b": 6.136, "c": 15.367}, "sites": [["Mg", "4a", 0, 0, 0], ["Mg", "4e", 0, 0.25, 0.3966], ["Mg", "8h", 0, 0.0031, 0.1965], ["In", "4e", 0, 0.25, 0.6093]]}}, "values": {"formation_energy_eV_per_atom": -0.026, "energy_above_hull_meV_per_atom": 63, "cohesive_energy_eV_per_atom": 1.87, "band_gap_eV": 0.0, "states_at_fermi_level_per_eV_per_atom": 0.37, "unenhanced_sommerfeld_coefficient_mJ_per_K2_per_mol_of_atoms": 0.88, "density_g_per_cm3": 3.13, "volume_Å3_per_atom": 22.47, "magnetic_order": "none", "dimensions_of_bonding": 3, "is_polar": false, "nearest_neighbours_Å": {"Mg–Mg": 2.92, "Mg–In": 3.07}, "neighbours": {"Mg1": "8 Mg (2 at 2.98, 2 at 3.07 and 4 at 3.26 Å) and 4 In at 3.30 Å [cuboctahedron]", "Mg2": "3 In (2 at 3.07 and 1 at 3.24 Å) and 10 Mg (4 at 3.17, 4 at 3.26 and 2 at 3.42 Å)", "Mg3": "8 Mg at 2.92 to 3.42 Å and 3 In (2 at 3.15 and 1 at 3.35 Å)", "In": "13 Mg at 3.07 to 3.35 Å"}, "lowest_mixture_of_other_formulas": [{"formula": "Mg3In", "space_group": "Pm-3m", "share_of_atoms": 0.8, "formation_energy_eV_per_atom": -0.111, "structure_is_from": "the Materials Project"}, {"formula": "Mg", "share_of_atoms": 0.2}], "energy_above_that_mixture_meV_per_atom": 63}, "notes_on_the_results": {"notes": ["Another structure of this formula, one from Alexandria in space group I4/m, lies 45 meV per atom below the crystal. That structure has a formation energy of −0.071 eV per atom and 22.5 Å³ per atom, and is listed with 5 atoms in its primitive cell. On its own mesh of k-points, that structure's gap is zero in r²SCAN.", "No moments survive from a start with parallel spins."]}, "run_times": {"relaxation_and_ground_state": ["The learned potential PET-MAD, first guess at the structure, which DFT may not use (10 atoms): 9 s on 4 vCPUs (Intel Xeon).", "r²SCAN single point, 4 runs (10 atoms): from 11 s (144 k-points, light settings) to 21 s (384 k-points) on 4 vCPUs (Intel Xeon), summing to 71 s.", "r²SCAN relaxation, 2 runs (10 atoms, 4 steps): 11 s (200 k-points) and 11 s (384 k-points) on 16 vCPUs (Intel Xeon).", "r²SCAN single point with band energies (10 atoms, 200 k-points, bands at 220 k-points): 11 s on 16 vCPUs (Intel Xeon).", "Together these used 14 vCPU-minutes."]}}